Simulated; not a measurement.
{"formula": "SrVO3", "space_group": "Pm-3m", "property": "a calculation that gave no result", "of": {"calculation": "a core-hole calculation", "settings": {"element": "O", "functional": "hse06"}}, "method": {"name": "a core-hole calculation in HSE06, for the crystal as relaxed in r²SCAN+U (U = 1 eV on V)", "program": "dft"}, "notes": ["The remaining notes are on the crystal's structure and ground state.", "A real form can lie above another if it is made at high pressure or temperature. DFT can also misrank two forms, as r²SCAN puts rutile above anatase, and hcp Co above bcc.", "r²SCAN+U can choose the wrong magnetic order, or give one to a crystal that really has none.", "A U can give moments to a compound with one d electron that really has none, as it does the metal SrVO₃, and VO₂, whose ions really pair."], "caution": "The crystal's structure or ground state is in some doubt; see the notes after the results.", "structure": {"cell": {"a": 3.844}, "sites": [["Sr", "1a", 0, 0, 0], ["V", "1b", 0.5, 0.5, 0.5], ["O", "3c", 0, 0.5, 0.5]], "relaxed_in": "r²SCAN+U (U = 1 eV on V)", "starting_structure": "a measured one from the Crystallography Open Database"}, "ground_state": {"method": "r²SCAN+U", "program": "dft", "energy_above_hull_meV_per_atom": 12, "magnetic_order": "ferromagnetic"}, "notes_on_the_results": {"notes": ["The DFT code gave no binding energy, since with the hole the supercell's moments or occupations changed by more than it allows for a hole.", "The remaining notes are on the crystal's structure and ground state.", "The crystal lies 12 meV per atom above another structure of this formula, one built by analogy with a form of CaVO₃, in space group Cmmm.", "The V ions lie on a symmetry axis and, by a rough count from the net moment, may have their d level partly filled, and no run started from a Jahn–Teller distortion that alternates from ion to ion. So r²SCAN+U could have missed a gap that needs such a distortion, or an order of the orbitals or charges.", "The crystal comes out as a metal with its U, which suits insulators: a U favours moments, and an order of charges or orbitals that would open a gap can be missed."]}, "run_times": {"this_calculation": ["HSE06 single point (5 atoms, 432 k-points, spin-polarised): 66 s on 16 vCPUs (AMD EPYC).", "HSE06 ΔSCF core-level binding energy from a ground state and a core-hole run, with its final state rejected (40 atoms, 54 k-points, spin-polarised): 69 min on 16 vCPUs (AMD EPYC).", "Together these used 19 vCPU-hours."]}}